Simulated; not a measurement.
{"formula": "MgTiAu4", "space_group": "P4/mmm", "property": "relaxed structure and formation energy", "method": {"name": "r²SCAN", "program": "our DFT code", "known_error": "On alloys and other crystals with few anions or none in our tests, it missed measured formation enthalpies by 0.05 eV per atom and volumes by 1.5% on average. Its competing phases and elements may have used any of our builds. Put on one zero, their energies agreed within 0.13 meV per atom in nine of ten, but about one magnetic run in fifty ended in another state."}, "notes": ["A learned potential took the relaxation's first steps, and DFT finished it. No distortion of lower symmetry was looked for, except any that an order of spins or orbitals brings, so the crystal may be unstable against one.", "The values with spin–orbit coupling rest on a further run, with no atom moved and the spins started along c. All the others leave it out. In our tests on six compounds, our DFT code and VASP differed by 0.01 eV per atom on average in the coupling's effect on the formation energy.", "The hull is built from a list of measured and predicted phases of these elements, in the same method. Most of those were relaxed by a learned potential and then loosely by DFT, which in a few left the potential's cell as it was.", "In our tests the cohesive energies of 22 transition metals missed by 0.4 eV per atom on average, and a compound carries its elements' errors in proportion.", "The states at the Fermi level are averaged over about 0.1 eV.", "A label such as Au1 counts that element's sites, in the structure's order.", "The formation energy is relative to hcp Mg, ω-Ti (lower in r²SCAN than its usual form) and fcc Au."], "caution": "Some of these results are doubtful; see the notes after them.", "structure": {"cell": {"a": 3.429, "c": 8.78}, "sites": [["Mg", "1a", 0, 0, 0], ["Ti", "1d", 0.5, 0.5, 0.5], ["Au", "2g", 0, 0, 0.3422], ["Au", "2h", 0.5, 0.5, 0.1627]], "relaxed_in": "r²SCAN", "before_relaxation": {"source": "a calculated one from the Alexandria database", "space_group": "P4/mmm", "cell": {"a": 3.443, "c": 8.91}, "sites": [["Mg", "1a", 0, 0, 0], ["Ti", "1d", 0.5, 0.5, 0.5], ["Au", "2g", 0, 0, 0.3422], ["Au", "2h", 0.5, 0.5, 0.1627]]}}, "values": {"formation_energy_eV_per_atom": -0.457, "energy_above_hull_meV_per_atom": 55, "cohesive_energy_eV_per_atom": 3.8, "band_gap_eV": 0.0, "states_at_fermi_level_per_eV_per_atom": 0.39, "unenhanced_sommerfeld_coefficient_mJ_per_K2_per_mol_of_atoms": 0.91, "density_g_per_cm3": 13.84, "volume_Å3_per_atom": 17.2, "magnetic_order": "antiferromagnetic", "kind_of_order_is_decided_in_this_method": true, "net_moment_μB_per_formula_unit": 0.0, "formation_energy_with_spin_orbit_eV_per_atom": -0.476, "band_gap_with_spin_orbit_eV": 0.0, "states_at_fermi_level_with_spin_orbit_per_eV_per_atom": 0.4, "dimensions_of_bonding": 3, "is_polar": false, "nearest_neighbours_Å": {"Au–Au": 2.77, "Ti–Au": 2.79, "Mg–Au": 2.81}, "neighbours": {"Mg": "10 Au (8 at 2.81 and 2 at 3.00 Å)", "Ti": "10 Au (8 at 2.79 and 2 at 2.96 Å) and 4 Ti at 3.43 Å", "Au1": "5 Au (1 at 2.77 and 4 at 2.89 Å), 4 Ti at 2.79 Å and 1 Mg at 3.00 Å", "Au2": "4 Mg at 2.81 Å, 5 Au (1 at 2.86 and 4 at 2.89 Å) and 1 Ti at 2.96 Å"}, "shortest_distances_of_other_pairs_Å": {"Mg–Mg": 3.43}, "lowest_mixture_of_other_formulas": [{"formula": "TiAu2", "space_group": "Cmcm", "share_of_atoms": 0.5, "formation_energy_eV_per_atom": -0.489, "structure_is_from": "our own calculations"}, {"formula": "Mg2Au3", "space_group": "I4/mmm", "share_of_atoms": 0.278, "formation_energy_eV_per_atom": -0.533, "structure_is_from": "Alexandria"}, {"formula": "MgAu3", "space_group": "Cmcm", "share_of_atoms": 0.222, "formation_energy_eV_per_atom": -0.409, "structure_is_from": "the Materials Project"}], "energy_above_that_mixture_meV_per_atom": 27}, "notes_on_the_results": {"notes": ["The crystal lies 55 meV per atom above another structure of this formula, one built by analogy with a form of MgPdAu₄, in space group Cmmm. That structure has a formation energy of −0.512 eV per atom and 17.0 Å³ per atom, and is listed with 6 atoms in its primitive cell. On its own mesh of k-points, that structure's gap is zero in r²SCAN.", "Only some starts reach its moments, and DFT often gives such a metal moments that the real one lacks, so this one's may not be real."]}, "run_times": {"relaxation_and_ground_state": ["The learned potential PET-MAD, first guess at the structure, which DFT may not use (6 atoms): 18 s on 4 vCPUs (Intel Xeon).", "Our DFT code, r²SCAN single point, 15 runs: from 4 s (6 atoms, 324 k-points, light settings) to 30 s (12 atoms, 192 k-points, spin-polarised, light settings) on 4 vCPUs, summing to 2.4 min.", "Our DFT code, r²SCAN single point (12 atoms, 392 k-points, spin-polarised): 25 s on 16 vCPUs (Intel Xeon).", "Our DFT code, r²SCAN relaxation, 2 runs (6 atoms, 384 k-points): 7 s (4 steps) and 8 s (5 steps) on 4 vCPUs (AMD EPYC).", "Our DFT code, r²SCAN relaxation, 4 runs: from 6 s (6 atoms, 384 k-points, spin-polarised, 2 steps) to 25 s (12 atoms, 192 k-points, spin-polarised, 5 steps) on 16 vCPUs, summing to 50 s.", "Our DFT code, r²SCAN single point with band energies (12 atoms, 392 k-points, bands at 121 k-points, spin-polarised): 17 s on 16 vCPUs (AMD EPYC).", "Our DFT code, r²SCAN single point with density of states (12 atoms, 108 k-points, 864-point k-mesh for the density of states, spin-polarised): 22 s on 16 vCPUs (Intel Xeon).", "Our DFT code, r²SCAN+SOC single point with density of states (12 atoms, 108 k-points, 864-point k-mesh for the density of states): 47 s on 16 vCPUs (AMD EPYC).", "Together these used 55 vCPU-minutes."]}}